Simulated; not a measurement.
{"formula": "LiTl3U3Se8", "space_group": "R-3m", "property": "orbital make-up of the electronic states", "method": {"name": "r²SCAN+rVV10, with Löwdin's projections of the states", "program": "our DFT code", "known_error": "In our tests on 61 crystals, our DFT code and VASP agreed within 0.05 eV on a centre and 1 point on a share nine times in ten, but another choice of orbitals often changes a share by 10 to 60% of itself, and typically moves a centre by 0.1 eV, or by 0.3 for an early metal's d and 0.7 for a metal's p."}, "notes": ["Our DFT code projects the states on free atoms' orbitals, made orthogonal by Löwdin's method, and our own script averages over energy, so counts and shares are approximate.", "A shell's centre is the mean energy of the middle 80% of its filled states, over all its element's atoms, and its marks are the means around their 10% and 90% points. Its count includes its share of the bonds, so a formally empty shell has one too.", "Energies are from the valence-band top, and states are counted down to −12 eV, or −17 for Tl 6s, Tl 6p, U 6d and Se 4p. A shell may have gaps between its marks, so its centre is a mean and needn't be a level. Weight in a distant band can pull a mark far out, and the centre too.", "In reality the 5f states of U are much changed by spin–orbit coupling and by correlation, which are left out, so their figures are only a rough guide.", "The shares of the highest filled and the lowest empty state are means over any states that are degenerate with them. Those within 0.3 eV can differ, since a flatter band nearby can outweigh that state.", "The rest of the states lies in shells that aren't named, such as most elements' outer s, or in no orbital, as between the atoms. Most metals' empty p shells aren't projected on, so their neighbours' counts and shares take in part of that weight.", "The d shell of U is wide enough to take in part of the neighbours' states, so its weight in the filled states can be too high.", "These states are calculated without spin–orbit coupling, which would split Se 4p and Tl 6p.", "The remaining notes are on the crystal's structure and ground state.", "A partly filled 5f shell has several states in r²SCAN, and a calculation can end in one that is up to 0.1 eV per atom above the lowest, with another gap and another ranking of the magnetic orders.", "The ground state's moments on uranium are the spins alone, without the orbital moments that spin–orbit coupling brings. The real moments on uranium, and their order, may be quite different, or they may vanish.", "r²SCAN puts the filled 5f levels of uranium too high and the empty ones too low, so the real gap may be much wider than r²SCAN's.", "With spin–orbit coupling a gap in r²SCAN+rVV10 is usually too narrow, so it needn't be nearer the real one than the gap without.", "r²SCAN+rVV10 can choose the wrong magnetic order, or give one to a crystal that really has none."], "caution": "The crystal's structure or ground state is in some doubt; see the notes after the results.", "values": {"filled_shells": {"Tl 6s": {"electrons_per_atom": 1.9, "centre_eV": -4.96, "lower_mark_eV": -6.3, "upper_mark_eV": -1.6}, "Tl 6p": {"electrons_per_atom": 0.9, "centre_eV": null, "lower_mark_eV": null, "upper_mark_eV": -2.0}, "U 6d": {"electrons_per_atom": 2.4, "centre_eV": null, "lower_mark_eV": null, "upper_mark_eV": -1.7}, "U 5f": {"electrons_per_atom": 2.9, "centre_eV": -0.87, "lower_mark_eV": -2.4, "upper_mark_eV": -0.2}, "Se 4p": {"electrons_per_atom": 4.4, "centre_eV": -2.54, "lower_mark_eV": -4.2, "upper_mark_eV": -1.3}}, "shares_within_0.3_eV_of_the_valence_band_top_percent": {"U 5f": 82, "Se 4p": 8, "U 6d": 7, "Tl 6p": 1, "the rest": 2}, "shares_within_0.3_eV_of_the_conduction_band_bottom_percent": {"U 5f": 80, "Se 4p": 9, "U 6d": 6, "Tl 6p": 3, "the rest": 2}, "shares_of_the_highest_filled_state_percent": {"U 5f": 89, "Se 4p": 9, "Tl 6p": 1, "the rest": 1}, "shares_of_the_lowest_empty_state_percent": {"U 5f": 85, "U 6d": 8, "Se 4p": 3, "Tl 6p": 2, "the rest": 2}}, "structure": {"cell": {"a": 8.264, "c": 22.834}, "sites": [["Li", "3a", 0, 0, 0], ["Tl", "9d", 0.5, 0, 0.5], ["U", "9e", 0.5, 0, 0], ["Se", "6c", 0, 0, 0.2631], ["Se", "18h", 0.1621, 0.8379, 0.5994]], "relaxed_in": "r²SCAN+rVV10", "starting_structure": "a calculated one from the Alexandria database"}, "ground_state": {"method": "r²SCAN+rVV10", "program": "our DFT code", "energy_above_hull_meV_per_atom": 41, "magnetic_order": "antiferromagnetic"}, "notes_on_the_results": {"notes": ["Part of Tl 6p lies far down, among the s bands, which pull its lower mark down to −12.6 eV, and can pull its centre too, which comes out at −4.56 eV, so neither is given as a value.", "Part of U 6d lies far down, among the s bands, which pull its lower mark down to −12.7 eV, and can pull its centre too, which comes out at −4.22 eV, so neither is given as a value.", "The remaining notes are on the crystal's structure and ground state.", "The ground state's band edges weren't searched for again with spin–orbit coupling, so its gap with that may be too wide."]}, "run_times": {"this_property": ["Our DFT code, r²SCAN+rVV10 single point with density of states (30 atoms, 4×4×4 k-mesh, 8×8×8 k-mesh for the density of states, spin-polarised): 15 min on 16 vCPUs (Intel Xeon)."]}}